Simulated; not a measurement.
{"formula": "Sc5HfGa6", "space_group": "Immm", "property": "optical response and colour of a metal", "method": {"name": "r²SCAN", "program": "dft", "known_error": "In our tests on 21 metals, its reflectance near 633 nm missed the measured one by 4 percentage points in the median, but by 19 to 28 in copper, TiN and AuAl₂, and in an earlier test by 38 in VN."}, "notes": ["The spectrum is that of independent particles, without local fields or spin–orbit coupling. The free electrons' damping isn't calculated, but taken as 0.1 eV. The transitions between bands are smeared by 0.1 eV, and their lifetimes, which would smooth peaks and dips, are left out.", "A reflectance is a flat surface's at normal incidence, and the colour is that of its mirror reflection in daylight. They and ε are means over polarisations. The film is free-standing and has that mean ε, and the sunlight is AM1.5G. The sphere is far smaller than the wavelength, and a value for a range is a mean over photon energy.", "The lowest plasmon is taken as the first energy at which ε₁ rises through zero with an ε₂ under 2, or under 5 if that zero is sharp. The strongest peak of energy loss can lie far higher. Over 8 eV ε₁ often grazes zero, so the plasmon can be many eV wide, and another zero could have counted. Its energy hasn't been tested against measurement."], "values": {"unscreened_plasma_energy_of_free_electrons_eV": 3.64, "least_unscreened_plasma_energy_over_polarisations_eV": 3.46, "polarisation_of_plasmon_and_onset": "along a", "lowest_plasmon_eV": 14.63, "interband_onset_eV": null, "reflectance_percent": {"450 nm": 56, "550 nm": 58, "633 nm": 60, "650 nm": 60}, "permittivity_at_633_nm": {"ε1": -2.5, "ε2": 26}, "interband_ε2": {"0.5 eV": 33, "0.75 eV": 25, "1 eV": 28, "1.25 eV": 35, "1.5 eV": 38, "2 eV": 26, "3 eV": 16, "5 eV": 7.3}, "plasmonic_quality_−ε1/ε2_at_633_nm": 0.09, "colour_CIELAB": {"L*": 81, "a*": 1, "b*": 2, "C*": 2}, "sunlight_absorbed_by_an_opaque_piece_percent": 41, "daylight_through_a_10_nm_film_percent": 19, "width_of_hyperbolic_range_eV": 0.0, "absorption_of_a_small_sphere_in_water_um2_per_um3": {"400 to 700 nm": 13, "700 to 1350 nm": 3.7}, "mean_interband_ε2_from_800_to_2500_nm": 31}, "structure": {"cell": {"a": 4.706, "b": 6.708, "c": 14.086}, "sites": [["Sc", "2a", 0, 0, 0], ["Sc", "4i", 0, 0, 0.3362], ["Sc", "4j", 0.5, 0, 0.169], ["Hf", "2d", 0.5, 0, 0.5], ["Ga", "4h", 0, 0.2518, 0.5], ["Ga", "8l", 0, 0.2482, 0.1666]], "relaxed_in": "r²SCAN", "starting_structure": "a calculated one from the Alexandria database"}, "ground_state": {"method": "r²SCAN", "program": "dft", "energy_above_hull_meV_per_atom": 99, "magnetic_order": "none"}, "notes_on_the_results": {"notes": ["The free electrons' plasma energy is 3.64 eV (4.0 along a, 3.5 along b and 3.5 along c). The plasmon is given for light polarised along a, where the crystal conducts best. That polarisation's ε₁ first rises through zero at 0.74 eV, but with an ε₂ of 29 that is too damped to count as a plasmon. The lowest zero that is sharp, or has little loss, is the plasmon at 14.63 eV.", "Up to 8 eV, the mean ε₂ of the transitions between bands has local peaks of 39 at 1.4 eV and 11 at 6.1 eV. For light polarised along a, the ε₂ of the transitions between bands is already over 1 at 0.3 eV, the lowest energy that is looked at, so no onset is given. A clear window, in which it stays under 1 just above the plasmon, is looked for only where the plasmon lies under 5 eV.", "Between 0.5 and 5 eV, a small sphere of it in water absorbs with its most prominent peak at 4.68 eV, where its cross-section for each volume is 72 μm² per μm³ and ε is −1.8 + 6.3i. The sphere's plasmon needs ε₁ near −3.5 and a small ε₂.", "From 5.77 eV to 5.93 eV, ε₁ is negative for one polarisation and positive for another. But to count as hyperbolic it has to be larger in size than ε₂ in both, and no such range is 0.05 eV wide. Within that stretch it comes nearest at 5.88 eV, where ε is 0.21 + 9.1i along a, −0.32 + 9.5i along b and 0.22 + 9.1i along c."]}, "run_times": {"this_property": ["r²SCAN single point with independent-particle optics (12 atoms, 243 k-points, 176 bands, k·p interpolation between the k-points): 4.6 min on 4 vCPUs (Intel Xeon)."]}}